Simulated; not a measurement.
{"formula": "C8H11N5O3", "space_group": "P-1", "property": "relaxed structure and formation energy", "method": {"name": "r²SCAN+rVV10", "program": "dft", "known_error": "On molecular and organic crystals with hydrogen in our tests, none with a Hubbard U, it put 14 formation energies 0.1 eV per atom below their measured enthalpies, and made volumes 5% too small, on average. Its competing phases and elements may have used any of our builds. Put on one zero, their energies agreed within 0.13 meV per atom in nine of ten, but about one magnetic run in fifty ended in another state."}, "notes": ["The hull is built from a list of measured and predicted phases of these elements, in the same method. Most of those were relaxed by a learned potential and then loosely by DFT, which in a few left the potential's cell as it was.", "The formation energy leaves out zero-point energy, which matters with so much hydrogen, and in our tests those of compounds rich in N–H bonds lay 0.06 to 0.19 eV per atom below their measured enthalpies.", "The cohesive energy is relative to free atoms, and not to free molecules.", "An organic compound can lie far above the hull and still keep, since its bonds change only over high barriers.", "The groups are judged by their atoms' distances, and leave out bonds to metals.", "A label such as C1 counts that element's sites, in the structure's order.", "The formation energy is relative to graphite, H₂ molecules, O₂ molecules and N₂ molecules.", "Our list of phases has no other structure of this formula, so none was compared.", "In a crystal of molecules, the gap in r²SCAN+rVV10 was typically 35 to 45% narrower than by G₀W₀ in our tests."], "values": {"formation_energy_eV_per_atom": -0.347, "energy_above_hull_meV_per_atom": 142, "cohesive_energy_eV_per_atom": 4.79, "band_gap_eV": 3.42, "gap_is_direct": false, "least_direct_gap_eV": 3.44, "density_g_per_cm3": 1.63, "volume_Å3_per_atom": 8.5, "magnetic_order": "none", "covalent_groups_of_non_metals_per_formula_unit": {"C7H8N4O2": 1, "CH3NO": 1}, "dimensions_of_bonding": 0, "is_polar": false, "nearest_neighbours_Å": {"H–N": 1.02, "C–H": 1.08, "C–O": 1.23, "C–N": 1.32}, "neighbours": {"C1": "1 O at 1.23 Å, 1 N at 1.41 Å and 1 C at 1.41 Å", "C2": "1 N at 1.38 Å and 2 C at 1.38 and 1.41 Å", "C3 and C8": "3 H at 1.08 to 1.09 Å and 1 N at 1.46 Å", "C4": "1 H at 1.08 Å and 2 N at 1.34 Å (N–C–N 113°)", "C5": "1 O at 1.23 Å and 2 N at 1.38 and 1.40 Å", "C6": "2 N at 1.35 and 1.36 Å and 1 C at 1.38 Å", "C7": "1 H at 1.10 Å, 1 O at 1.25 Å and 1 N at 1.32 Å (O–C–N 125°)", "H1, H3, H4, H5, H7, H8, H9 and H11": "1 C at 1.08 to 1.10 Å", "H2": "1 N at 1.05 Å, facing 1 O at 1.66 Å (N–H···O 171°)", "H6": "1 N at 1.02 Å, facing 1 O at 1.83 Å (N–H···O 172°)", "H10": "1 N at 1.03 Å, facing 1 N at 1.88 Å (N–H···N 176°)", "O1, O2 and O3": "1 C at 1.23 to 1.25 Å", "N1": "1 H at 1.05 Å and 2 C at 1.34 and 1.38 Å (C–N–C 106°)", "N2 and N4": "3 C at 1.36 to 1.46 Å", "N3": "2 C at 1.34 and 1.35 Å (104° apart)", "N5": "2 H at 1.02 and 1.03 Å (118° apart) and 1 C at 1.32 Å"}, "lowest_mixture_of_other_formulas": [{"formula": "NH4CH2O2N", "space_group": "Ibam", "share_of_atoms": 0.611, "formation_energy_eV_per_atom": -0.731, "structure_is_from": "the Materials Project"}, {"formula": "C", "share_of_atoms": 0.204}, {"formula": "C3H6N6", "space_group": "P2_1/c", "share_of_atoms": 0.185, "formation_energy_eV_per_atom": -0.23}], "energy_above_that_mixture_meV_per_atom": 142}, "structure": {"cell": {"a": 8.049, "b": 8.311, "c": 8.656, "alpha": 72.54, "beta": 62.17, "gamma": 64.57}, "sites": [["C", "2i", 0.0394, 0.1838, 0.1714], ["C", "2i", 0.0534, 0.7184, 0.949], ["C", "2i", 0.0526, 0.1951, 0.4452], ["C", "2i", 0.1493, 0.6093, 0.1674], ["C", "2i", 0.1963, 0.5613, 0.6492], ["C", "2i", 0.2063, 0.555, 0.92], ["C", "2i", 0.4156, 0.8765, 0.7114], ["C", "2i", 0.436, 0.2998, 0.7539], ["H", "2i", 0.0511, 0.8437, 0.4262], ["H", "2i", 0.0949, 0.1441, 0.8174], ["H", "2i", 0.1023, 0.2923, 0.4572], ["H", "2i", 0.1566, 0.5956, 0.2926], ["H", "2i", 0.1804, 0.0773, 0.3964], ["H", "2i", 0.3348, 0.9173, 0.9617], ["H", "2i", 0.3901, 0.2073, 0.8718], ["H", "2i", 0.457, 0.2521, 0.64], ["H", "2i", 0.4252, 0.6907, 0.2639], ["H", "2i", 0.4533, 0.2727, 0.1138], ["H", "2i", 0.4691, 0.2167, 0.3852], ["O", "2i", 0.1782, 0.0383, 0.1549], ["O", "2i", 0.2516, 0.4947, 0.5169], ["O", "2i", 0.2794, 1.0043, 0.675], ["N", "2i", 0.0196, 0.7508, 0.1099], ["N", "2i", 0.0426, 0.7269, 0.6813], ["N", "2i", 0.2662, 0.4862, 0.0555], ["N", "2i", 0.2798, 0.4765, 0.7728], ["N", "2i", 0.4364, 0.8403, 0.8621]], "relaxed_in": "r²SCAN+rVV10", "before_relaxation": {"source": "a measured one from the Crystallography Open Database", "space_group": "P-1", "cell": {"a": 8.297, "b": 8.426, "c": 8.697, "alpha": 73.19, "beta": 62.99, "gamma": 63.74}, "sites": [["C", "2i", 0.0447, 0.1841, 0.1679], ["C", "2i", 0.0506, 0.7161, 0.9515], ["C", "2i", 0.0576, 0.1942, 0.4427], ["C", "2i", 0.1507, 0.6091, 0.1652], ["C", "2i", 0.1875, 0.5627, 0.6529], ["C", "2i", 0.2016, 0.5541, 0.9202], ["C", "2i", 0.4065, 0.8717, 0.7144], ["C", "2i", 0.4307, 0.3034, 0.7468], ["H", "2i", 0.0353, 0.8366, 0.4452], ["H", "2i", 0.073, 0.163, 0.826], ["H", "2i", 0.0998, 0.2795, 0.456], ["H", "2i", 0.1607, 0.5992, 0.2724], ["H", "2i", 0.1705, 0.0864, 0.402], ["H", "2i", 0.341, 0.91, 0.957], ["H", "2i", 0.4057, 0.2233, 0.8547], ["H", "2i", 0.438, 0.2536, 0.654], ["H", "2i", 0.4461, 0.6832, 0.2855], ["H", "2i", 0.469, 0.26, 0.117], ["H", "2i", 0.4996, 0.204, 0.3738], ["O", "2i", 0.1803, 0.0396, 0.1504], ["O", "2i", 0.2426, 0.4992, 0.5185], ["O", "2i", 0.2734, 0.9961, 0.6798], ["N", "2i", 0.0204, 0.7491, 0.1087], ["N", "2i", 0.0345, 0.7265, 0.6862], ["N", "2i", 0.2639, 0.4865, 0.054], ["N", "2i", 0.2714, 0.4787, 0.7725], ["N", "2i", 0.4323, 0.8345, 0.8605]]}}, "measured": ["Measured at 100 K: a = 8.297 Å, b = 8.426 Å, c = 8.697 Å, α = 73.19°, β = 62.99° and γ = 63.74° (Alvarez-Lorenzo et al., CrystEngComm, 2020; COD 7241100). The relaxed volume is 5.0% smaller. In the measured cell, the relaxed fractional coordinates put every atom but H within 0.10 Å of its measured place, and every H within 0.29 Å. A measured place of H is often rough, above all where it was found with X-rays, which hardly see H and put it too near the atom that it is bonded to."], "notes_on_the_results": {"notes": ["DFT reaches this structure both by itself and after a learned potential has taken the relaxation's first steps. No distortion of lower symmetry was looked for, except any that an order of spins or orbitals brings, so the crystal may be unstable against one.", "The strongest bonds, judged by their lengths, form separate C₇H₈O₂N₄ and CH₃ON groups, and the shortest contact between those is H–O at 1.66 Å. Between atoms other than H it is O–N at 2.70 Å.", "No moments survive from a start with parallel spins.", "The band gap is indirect, from the zone-boundary point k = (0.5, 0, 0) to Γ. The least direct gap lies at Γ. Here k is in the reciprocal axes of the conventional cell."]}, "run_times": {"relaxation_and_ground_state": ["The learned potential PET-MAD, first guess at the structure, which DFT may not use (54 atoms): 36 s on 4 vCPUs (AMD EPYC).", "r²SCAN+rVV10 single point, 2 runs (54 atoms, 3×3×3 k-mesh, spin-polarised): 8 to 15 s each on 16 vCPUs (AMD EPYC).", "r²SCAN+rVV10 relaxation, 4 runs (54 atoms): from 10 s (3×3×3 k-mesh, 2 steps) to 33 s (3×3×3 k-mesh, 15 steps) on 16 vCPUs (AMD EPYC), summing to 79 s.", "r²SCAN+rVV10 single point with band energies, 2 runs (54 atoms, 3×3×3 k-mesh): 10 s (bands at 29 k-points) and 14 s (bands at 120 k-points) on 16 vCPUs (AMD EPYC).", "Together these used 36 vCPU-minutes."]}}